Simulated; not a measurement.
{"formula": "Cu2CdSnS4", "space_group": "I-42m", "property": "point defect", "of": {"defect": "S vacancy"}, "method": {"name": "DD-RSH-CAM supercell at one k-point, with the atoms relaxed from where r²SCAN left them after a search in PBEsol, and corrected for its size, with r²SCAN's changes of energy in a larger supercell of 128 atoms", "program": "VASP 6.6.1, with our DFT code for the band gap and the permittivities, and pydefect 0.10.1 for the correction", "known_error": "Seven anion vacancies' levels were 0.2 eV from measured ones on average; those tests had no larger supercell and no relaxation in the hybrid."}, "notes": ["Those differ slightly, which adds to the error of any difference between the runs, and can by itself fail a check.", "The remaining notes are on the crystal's structure and ground state.", "r²SCAN puts Cu's and Ag's filled d levels too high, so such a compound's gap is typically 0.6 to 1.1 eV too narrow, and can close."], "caution": "Some of these results are doubtful; see the notes after them.", "values": {"host_band_gap_eV": 1.67, "stable_charges": [0], "further_charges_may_be_stable": true, "transition_levels": []}, "structure": {"cell": {"a": 5.582, "c": 10.882}, "sites": [["Cu", "4d", 0, 0.5, 0.25], ["Cd", "2a", 0, 0, 0], ["Sn", "2b", 0, 0, 0.5], ["S", "8i", 0.2416, 0.2416, 0.3603]], "relaxed_in": "r²SCAN", "starting_structure": "a calculated one from the Materials Project"}, "ground_state": {"method": "r²SCAN", "program": "our DFT code", "energy_above_hull_meV_per_atom": 6, "magnetic_order": "none"}, "notes_on_the_results": {"notes": ["Charges from +2 to 0 were calculated, in a supercell of 48 atoms whose images lie 10.4 Å apart. There, at one mean-value k-point, away from Γ, VASP relaxed six defect structures with PBEsol, and then, with r²SCAN, the best at each charge that the defect held. A relaxation stops, often at its first step in the second functional, once it is predicted to gain under 4 meV more in the first or 8 meV in the second, and that gain is counted. One that runs out of steps may have up to 50 meV left. The size correction (after Kumagai and Oba) uses a static permittivity of 11.6 to 11.7 by axis, from our DFT code's perturbation theory with r²SCAN. That functional gives this crystal a direct gap of only 0.29 eV, so the permittivity is a rough one, from a coarse k-mesh that avoids the points of high symmetry.", "VASP then relaxed the perfect cell and one of the defect's structures in DD-RSH-CAM, on the same lattice. The perfect cell's atoms moved by up to 0.09 Å, which gained 0.40 eV, and the defect's structures were given the same moves beforehand. The valence-band top is the perfect cell's highest level, moved by r²SCAN's step from its k-point to the true top. The gap of 1.67 eV is DD-RSH-CAM's by our DFT code on r²SCAN's structure, plus the 0.19 eV by which relaxing widened it at the cell's k-point. These values leave out spin–orbit coupling, which narrows the ground state's gap by 0.03 eV. DD-RSH-CAM's share of exact exchange falls from 100% at short range to 10% at long range, which is the inverse of the crystal's electronic permittivity, and is half way between at 0.4 Å. In our tests DD-RSH-CAM gives Cu₂O its measured gap, but makes those of CuCl, CuBr and CuI 0.5 to 0.8 eV too wide.", "With r²SCAN, VASP also relaxed the states that are stable or nearly so in a larger supercell, of 128 atoms whose images lie 15.6 Å apart, and corrected them likewise. That changed their energies by +0.02 eV at 0. DD-RSH-CAM wasn't run in that cell, and its energies at those charges are given the same changes.", "The defect is neutral at every Fermi level, with no level found in the gap. No positive state was found to be stable in the gap. No negative state was found to be stable in the gap.", "Counting from the valence-band top, the study from r²SCAN's energies, in HSE06's gap of 1.1 eV, has no level in the gap.", "At a charge of 0, its 2 nearest Cu (at first 2.33 Å away) move about 0.55 Å outwards, its nearest Sn (at first 2.40 Å away) moves about 0.5 Å inwards, and its nearest Cd (at first 2.53 Å away) moves about 0.35 Å inwards.", "The defect's own relaxation in DD-RSH-CAM gained 0.07 eV at 0.", "No run was made at a negative charge, since the search stops where PBEsol shows no level of the defect's own for more electrons, so such a state isn't ruled out."]}, "run_times": {"this_property": ["Our DFT code, r²SCAN DFPT permittivity and Born charges with their ground state (8 atoms, 245 k-points, 10×10×10 k-mesh for the density and further k-points of its own for the field's response): 46 s on 16 vCPUs (AMD EPYC).", "Our DFT code, RPA@r²SCAN dielectric matrix at one q-point with its ground state (8 atoms, 4 k-points, 707 empty bands, 150 eV screening cutoff): 16 s on 16 vCPUs (AMD EPYC).", "Our DFT code, DD-RSH-CAM single point (8 atoms, 5×5×5 k-mesh): 85 s on 16 vCPUs (AMD EPYC).", "Our DFT code, DD-RSH-CAM's screened stand-in single point with band energies (8 atoms, 5×5×5 k-mesh, bands at 2 k-points): 78 s on 16 vCPUs (AMD EPYC).", "Our DFT code, HSE06 single point with band energies (8 atoms, 5×5×5 k-mesh, bands at 2 k-points): 56 s on 16 vCPUs (AMD EPYC).", "Our DFT code, r²SCAN single point with band energies (8 atoms, 147 k-points, bands at 4 k-points): 10 s on 4 vCPUs (AMD EPYC).", "Our DFT code, r²SCAN DFPT permittivity and Born charges with their ground state (8 atoms, 75 k-points): 9.0 min on 4 vCPUs (AMD EPYC).", "Our DFT code, r²SCAN DFPT Γ-point phonons with their ground state (8 atoms, 75 k-points): 8.0 min on 16 vCPUs (AMD EPYC).", "pydefect, finite-size charge corrections, 3 runs: 2 to 3 s each on 4 vCPUs (AMD EPYC), summing to 7 s.", "Its runs, timed or not, include those on the perfect crystal, and the semilocal search for the defect's structures."]}}